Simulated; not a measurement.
{"material": "amorphous SiO₂/largely crystalline HfO₂ with an oxide layer of 75% Zr and 25% Nb", "family": "dipole layers between amorphous silica and largely crystalline hafnia", "design": {"dopant": "Nb", "codopant": "Zr", "share": 75}, "added_cations_1e14_per_cm2": {"Nb": 1.81, "Zr": 5.44}, "method": "Learned potentials made this structure. NEP89 quenched the two films, and PET-MAD relaxed them, and then, with every mass set to 25 u, melted the middle of the stack at 5000 K, held it at 3200 K for 4.5 ps, cooled it to 1400 K in 9 ps and then to 100 K, and relaxed it. r²SCAN at 500 eV (PAW, Γ point, dipole correction) then relaxed it for up to 12 steps, towards 0.12 eV/Å. Atoms tagged 0 stayed where the potentials put them, and those tagged 2 moved as one body. The undoped stacks' and crystalline oxides' values were calculated beforehand in the DFT code, with the same PAW files. A threshold shift is the vacuum step of a blank, which is the same stack with a layer of HfO₂, less this stack's.", "check_against_measurements": "This method missed its check: for six elements, differences between mean shifts were 0.32 V off, where 0.25 was allowed and predicting no change gives 0.44. That supports a large change's direction, and not its size. The other quantities are unchecked. No measured shift was compared for Nb. No measured shift was compared for Zr.", "limits": "There is no silicon channel, gate metal or fixed charge, and the layer was put at the interface by hand. The potentials have no explicit long-range electrostatics. PET-MAD's energies favour large dipoles more than r²SCAN's do, so it probably exaggerates differences between layers. The slab's free faces can set its gap. The melt's height is fixed by an assumed volume for each oxide, which the added thickness mostly repeats.", "note": "This is one small glass. Its step scatters from glass to glass by 0.6 to 1.2 V, depending on the layer, so only the mean of many is a prediction. A state's shares are as the DFT code divides it among the atoms, and another division would give other shares.", "zero_of_the_shifts": "The blank only adds HfO₂ to HfO₂, which should shift nothing, yet its vacuum step lies 0.26 ± 0.05 V from that of the stack with no layer, for an unknown cause. So the zero of these shifts is unsure by about that much, and those from the blank were mostly more negative than the measured ones. This layer's mean shift is negative from the blank and positive from the stack with no layer, so the calculation doesn't show which way it moves a threshold.", "threshold_shift_of_all_cells_V": {"mean": -0.087, "standard_error": 0.065, "cells": 128, "mean_from_the_stack_with_no_layer": 0.178}, "r2SCAN": {"vacuum_step_hafnia_less_silica_eV": -0.999, "slab_gap_eV": 3.46, "highest_filled_state_shares": {"O": 0.95, "Si": 0.0, "Hf": 0.04, "Zr": 0.0, "Nb": 0.0}, "lowest_empty_state_shares": {"O": 0.32, "Si": 0.0, "Hf": 0.03, "Zr": 0.03, "Nb": 0.62}, "threshold_shift_V": -0.594, "largest_force_left_eV_per_angstrom": 0.255, "dopants": {"Nb": {"effective_coordination_number": 4.22, "oxygen_bond_angstrom": 1.903, "share_of_its_oxygens_on_Si": 0.22, "share_of_its_oxygens_on_Hf": 0.44}, "Zr": {"effective_coordination_number": 5.22, "oxygen_bond_angstrom": 2.074, "share_of_its_oxygens_on_Si": 0.25, "share_of_its_oxygens_on_Hf": 0.46}}, "Si_O_Si_bridges": 44, "oxygens_on_one_Si": 8, "O_O_bonds": 0}, "structure_from_the_learned_potentials": {"cell_angstrom": [10.5, 10.5, 29.0], "elements": "O O O Si O O Si O O Si Si Si O O Si Si O Si O Si O Si Si Si O O Si O Si O O O Si Si O O Si O O Si O O Si O O O O O O O O O O Si O Si Si O O Si O O O O O O O O Si O O O O O O O Hf Hf Hf Hf Hf Hf O Hf O Hf O O O O Hf O Hf O O O Hf O O Hf O O O O O O Hf Hf O O O O Hf Hf O O O O O O O O O O Hf O O O O O Hf Hf Hf Hf O Hf O Hf O O O O O Hf O Zr O O O O O Zr O O O O O O O O O O Nb Zr Zr Zr Zr Nb O", "tags": "1001000010000011101111011111001000101000010000101111001100011000011101012112222121111112122211222211221111112121212121112122212122112222121212211111111111111111111111111", "positions_angstrom": [[1.591, 10.063, 12.399], [1.394, 6.51, 7.27], [8.62, 4.161, 5.013], [0.447, 6.543, 10.915], [8.257, 10.079, 8.552], [5.277, 7.773, 5.484], [3.845, 8.242, 6.052], [9.301, 0.424, 6.451], [5.031, 8.432, 9.896], [4.896, 7.31, 8.763], [1.675, 0.043, 8.638], [8.517, 4.153, 8.141], [9.757, 8.275, 7.184], [2.667, 0.768, 7.601], [8.336, 10.225, 10.182], [7.098, 2.392, 10.874], [5.738, 2.233, 11.767], [6.628, 7.547, 6.338], [4.288, 6.078, 9.679], [2.836, 0.211, 11.586], [4.064, 2.158, 9.75], [4.85, 8.247, 16.569], [4.367, 3.67, 6.055], [5.545, 9.094, 11.264], [9.796, 9.702, 10.702], [9.858, 5.443, 11.592], [8.285, 5.082, 11.111], [0.433, 7.768, 11.974], [2.022, 5.938, 5.888], [6.277, 7.185, 7.905], [7.048, 9.548, 10.871], [3.202, 4.806, 5.921], [3.911, 0.792, 6.591], [8.727, 9.536, 7.102], [6.535, 2.665, 9.355], [3.847, 7.892, 7.656], [0.116, 9.368, 12.091], [3.892, 2.138, 5.633], [4.679, 3.568, 7.645], [0.535, 7.675, 7.991], [0.061, 2.708, 6.182], [7.989, 3.558, 11.533], [7.195, 4.681, 5.683], [7.486, 8.92, 6.271], [1.434, 8.998, 8.234], [0.747, 5.16, 5.171], [7.287, 6.018, 11.934], [3.81, 9.864, 5.81], [0.037, 7.056, 9.433], [8.184, 1.225, 10.749], [6.212, 9.142, 16.638], [3.073, 1.747, 12.086], [7.202, 4.192, 7.221], [10.064, 4.243, 5.832], [3.727, 6.478, 12.483], [3.478, 5.682, 11.068], [5.148, 2.332, 8.573], [7.341, 6.294, 5.622], [0.371, 0.977, 8.437], [4.208, 2.602, 11.307], [2.288, 0.097, 10.087], [2.702, 7.331, 5.298], [9.688, 4.899, 7.284], [8.979, 2.593, 8.257], [5.714, 4.137, 5.205], [1.879, 5.811, 10.79], [3.902, 4.167, 11.423], [8.295, 5.034, 9.486], [9.943, 1.676, 7.306], [5.755, 8.256, 12.603], [5.21, 1.019, 7.587], [4.332, 10.104, 11.664], [9.97, 0.875, 23.987], [2.097, 7.61, 14.751], [9.867, 1.895, 19.679], [1.22, 3.268, 21.971], [2.973, 4.685, 22.453], [1.22, 2.023, 23.559], [8.226, 7.267, 23.562], [6.603, 5.824, 18.621], [6.472, 4.686, 22.452], [8.268, 3.151, 19.855], [9.189, 10.263, 16.064], [8.35, 8.454, 19.839], [9.848, 4.898, 16.087], [2.941, 0.597, 18.741], [6.498, 7.23, 20.033], [8.232, 8.517, 21.98], [7.904, 1.976, 17.997], [1.222, 5.796, 22.172], [9.973, 9.932, 22.465], [1.224, 8.517, 21.979], [1.124, 3.165, 19.779], [1.17, 4.708, 18.389], [9.976, 8.564, 23.942], [2.972, 8.566, 23.935], [8.221, 2.02, 23.557], [2.97, 3.318, 23.927], [6.573, 9.726, 20.33], [8.188, 3.52, 16.412], [9.971, 3.316, 23.933], [4.721, 0.547, 22.168], [10.018, 9.567, 20.395], [10.031, 7.153, 19.624], [4.88, 7.199, 17.931], [1.556, 7.177, 17.907], [4.744, 8.335, 19.9], [2.95, 5.718, 18.459], [4.723, 5.8, 22.164], [2.83, 9.721, 20.308], [6.469, 3.317, 23.923], [10.125, 7.7, 16.428], [2.97, 9.934, 22.461], [6.424, 0.532, 18.708], [2.976, 6.123, 23.98], [6.469, 1.946, 20.124], [8.224, 0.544, 22.173], [9.95, 4.3, 20.398], [1.334, 0.077, 15.498], [2.939, 1.97, 20.173], [2.971, 0.877, 23.983], [8.214, 3.872, 14.446], [1.219, 0.545, 22.174], [4.719, 3.273, 21.969], [6.471, 9.934, 22.461], [6.492, 4.493, 20.238], [6.473, 6.123, 23.98], [3.283, 5.265, 16.251], [8.227, 3.268, 21.971], [8.224, 5.796, 22.169], [9.89, 0.889, 17.875], [4.71, 3.104, 19.83], [4.72, 2.023, 23.553], [4.724, 7.27, 23.559], [9.972, 6.122, 23.985], [9.973, 4.683, 22.457], [8.282, 9.915, 18.402], [1.223, 7.268, 23.563], [1.342, 1.806, 18.177], [6.474, 8.565, 23.933], [4.834, 4.585, 18.247], [4.722, 8.522, 21.977], [6.469, 0.877, 23.981], [1.177, 8.396, 19.805], [4.846, 7.332, 15.212], [10.141, 6.125, 17.756], [7.728, 7.496, 14.68], [9.737, 2.171, 16.276], [0.154, 2.616, 13.715], [6.089, 2.927, 16.083], [3.052, 7.175, 19.914], [10.306, 0.849, 14.634], [6.709, 5.426, 16.5], [9.741, 9.91, 13.32], [4.71, 9.88, 18.683], [1.606, 5.101, 13.919], [3.024, 4.471, 20.17], [5.0, 4.99, 14.25], [3.439, 9.038, 16.676], [1.084, 9.782, 18.22], [8.088, 7.224, 17.995], [4.647, 1.763, 18.285], [3.045, 6.116, 14.344], [6.297, 6.729, 13.608], [1.469, 8.758, 16.32], [10.075, 4.39, 14.057], [8.188, 8.547, 16.302], [5.177, 4.496, 16.064], [8.325, 4.581, 18.304]]}, "structure_after_r2SCAN": {"cell_angstrom": [10.5, 10.5, 29.0], "elements": "O O O Si O O Si O O Si Si Si O O Si Si O Si O Si O Si Si Si O O Si O Si O O O Si Si O O Si O O Si O O Si O O O O O O O O O O Si O Si Si O O Si O O O O O O O O Si O O O O O O O Hf Hf Hf Hf Hf Hf O Hf O Hf O O O O Hf O Hf O O O Hf O O Hf O O O O O O Hf Hf O O O O Hf Hf O O O O O O O O O O Hf O O O O O Hf Hf Hf Hf O Hf O Hf O O O O O Hf O Zr O O O O O Zr O O O O O O O O O O Nb Zr Zr Zr Zr Nb O", "tags": "1001000010000011101111011111001000101000010000101111001100011000011101012112222121111112122211222211221111112121212121112122212122112222121212211111111111111111111111111", "positions_angstrom": [[1.329, 10.176, 12.313], [1.394, 6.51, 7.27], [8.62, 4.161, 5.013], [0.546, 6.533, 10.885], [8.257, 10.079, 8.552], [5.277, 7.773, 5.484], [3.845, 8.242, 6.052], [9.301, 0.424, 6.451], [4.942, 8.35, 9.969], [4.896, 7.31, 8.763], [1.675, 0.043, 8.638], [8.517, 4.153, 8.141], [9.757, 8.275, 7.184], [2.667, 0.768, 7.601], [8.184, 10.311, 10.158], [7.1, 2.409, 10.874], [5.739, 2.192, 11.76], [6.628, 7.547, 6.338], [4.382, 5.97, 9.561], [2.724, 0.178, 11.612], [4.069, 2.09, 9.741], [5.264, 8.317, 16.312], [4.367, 3.67, 6.055], [5.445, 9.15, 11.267], [9.482, 9.538, 10.788], [10.044, 5.319, 11.518], [8.414, 5.083, 11.068], [0.414, 7.744, 11.962], [2.022, 5.938, 5.888], [6.277, 7.185, 7.905], [6.665, 10.007, 10.622], [3.202, 4.806, 5.921], [3.911, 0.792, 6.591], [8.727, 9.536, 7.102], [6.531, 2.675, 9.356], [3.847, 7.892, 7.656], [-0.084, 9.283, 12.095], [3.892, 2.138, 5.633], [4.679, 3.568, 7.645], [0.535, 7.675, 7.991], [0.061, 2.708, 6.182], [7.908, 3.635, 11.518], [7.195, 4.681, 5.683], [7.486, 8.92, 6.271], [1.434, 8.998, 8.234], [0.747, 5.16, 5.171], [7.547, 6.195, 11.768], [3.81, 9.864, 5.81], [0.069, 7.04, 9.43], [8.287, 1.322, 10.733], [6.704, 9.117, 16.31], [3.084, 1.689, 12.082], [7.202, 4.192, 7.221], [10.064, 4.243, 5.832], [4.102, 6.488, 12.307], [3.627, 5.66, 10.987], [5.148, 2.332, 8.573], [7.341, 6.294, 5.622], [0.371, 0.977, 8.437], [4.208, 2.546, 11.291], [2.276, 0.062, 10.088], [2.702, 7.331, 5.298], [9.688, 4.899, 7.284], [8.979, 2.593, 8.257], [5.714, 4.137, 5.205], [2.03, 5.931, 10.779], [3.882, 4.109, 11.364], [8.37, 5.043, 9.46], [9.943, 1.676, 7.306], [6.109, 8.425, 12.519], [5.21, 1.019, 7.587], [4.093, 9.869, 11.829], [10.496, 0.819, 23.612], [2.495, 7.566, 14.557], [10.408, 1.844, 19.396], [1.747, 3.213, 21.596], [3.5, 4.63, 22.077], [1.747, 1.967, 23.184], [8.753, 7.212, 23.187], [7.099, 5.77, 18.262], [6.999, 4.631, 22.076], [8.792, 3.107, 19.502], [10.295, 9.925, 15.968], [8.854, 8.398, 19.476], [10.371, 4.693, 15.796], [3.481, 0.48, 18.323], [6.999, 7.161, 19.688], [8.758, 8.461, 21.604], [8.455, 1.925, 17.691], [1.749, 5.74, 21.797], [10.5, 9.876, 22.09], [1.751, 8.462, 21.604], [1.662, 3.087, 19.42], [1.701, 4.624, 18.027], [10.503, 8.508, 23.566], [3.498, 8.51, 23.56], [8.748, 1.965, 23.182], [3.497, 3.262, 23.552], [7.133, 9.672, 19.962], [8.694, 3.417, 16.07], [10.498, 3.261, 23.557], [5.248, 0.492, 21.793], [10.519, 9.518, 20.007], [10.517, 7.097, 19.27], [5.342, 7.183, 17.61], [2.039, 7.126, 17.59], [5.245, 8.261, 19.556], [3.443, 5.675, 18.12], [5.25, 5.744, 21.789], [3.36, 9.646, 19.927], [6.996, 3.261, 23.548], [10.587, 7.451, 16.062], [3.497, 9.878, 22.086], [6.953, 0.477, 18.348], [3.503, 6.067, 23.605], [6.977, 1.886, 19.769], [8.751, 0.488, 21.798], [10.479, 4.266, 20.007], [2.04, 0.028, 14.97], [3.471, 1.882, 19.764], [3.498, 0.822, 23.608], [8.703, 3.787, 14.128], [1.746, 0.49, 21.799], [5.246, 3.218, 21.593], [6.998, 9.879, 22.085], [7.015, 4.434, 19.868], [7.0, 6.068, 23.604], [3.748, 5.166, 15.974], [8.754, 3.212, 21.596], [8.751, 5.741, 21.793], [10.454, 0.806, 17.614], [5.219, 3.017, 19.458], [5.247, 1.968, 23.178], [5.252, 7.214, 23.183], [10.499, 6.066, 23.609], [10.5, 4.628, 22.081], [8.779, 9.848, 17.987], [1.75, 7.213, 23.188], [1.849, 1.745, 17.801], [7.001, 8.51, 23.557], [5.341, 4.525, 17.893], [5.25, 8.466, 21.601], [6.996, 0.821, 23.606], [1.693, 8.31, 19.457], [5.182, 7.364, 14.98], [10.642, 5.983, 17.447], [8.152, 7.416, 14.479], [10.17, 1.949, 15.907], [0.64, 2.518, 13.39], [6.608, 2.799, 15.721], [3.556, 7.1, 19.602], [10.886, 0.747, 14.318], [7.163, 5.322, 16.149], [9.694, 9.794, 13.426], [5.267, 9.827, 18.377], [2.046, 5.052, 13.662], [3.545, 4.4, 19.811], [5.435, 4.99, 14.002], [3.854, 9.124, 16.475], [1.615, 9.744, 17.936], [8.552, 7.181, 17.634], [5.18, 1.7, 17.889], [3.454, 6.08, 14.185], [6.612, 6.819, 13.465], [1.785, 8.805, 16.015], [10.563, 4.284, 13.74], [8.755, 8.496, 16.009], [5.657, 4.34, 15.767], [8.825, 4.537, 17.946]]}, "run_times": ["melt and quench of 2 cells with the learned potential PET-MAD, 64 runs (169 atoms): 2,537 to 5,374 s each on 4 vCPUs (AMD EPYC, Intel Xeon).", "r²SCAN relaxation, 128 runs (169 atoms): 93 to 1,081 s each on 16 vCPUs (AMD EPYC, Intel Xeon).", "HSE06 single point, 4 runs (169 atoms): 486 to 819 s each on 16 vCPUs (AMD EPYC, Intel Xeon)."]}